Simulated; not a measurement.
{"formula": "Mg14CrZn", "space_group": "Amm2", "property": "orbital make-up of the electronic states", "method": {"name": "r²SCAN, with Löwdin's projections of the states", "program": "our DFT code", "known_error": "In our tests on 61 crystals, our DFT code and VASP agreed within 0.05 eV on a centre and 1 point on a share nine times in ten, but another choice of orbitals often changes a share by 10 to 60% of itself, and typically moves a centre by 0.1 eV, or by 0.3 for an early metal's d and 0.7 for a metal's p."}, "notes": ["Our DFT code projects the states on free atoms' orbitals, made orthogonal by Löwdin's method, and our own script averages over energy, so counts and shares are approximate.", "A shell's centre is the mean energy of the middle 80% of its filled states, over all its element's atoms, and its marks are the means around their 10% and 90% points. Its count includes its share of the bonds, so a formally empty shell has one too.", "In our tests against measurement (in arXiv:1505.05245 and arXiv:2007.11150), r²SCAN put the d states of Zn and Cd 1.6 to 3.2 eV too high.", "Energies are from the Fermi level, and states are counted down to −17 eV. A shell may have gaps between its marks, so its centre is a mean and needn't be a level. Weight in a distant band can pull a mark far out, and the centre too.", "Densities of states are of both spins, and are converged to about 5%, except beside narrow peaks and in dips. Those at the Fermi level are averaged over about 0.1 eV, so beside a steep edge they take in its tail.", "The remaining notes are on the crystal's structure and ground state.", "r²SCAN puts the magnetic metals Cr, Fe and Co too low in energy beside many of their compounds, so one that has been made can seem unstable, most of all where that element is among its competing phases.", "r²SCAN can give a metal moments that are too large, or that the real one lacks, and can choose the wrong order."], "caution": "Some of these results are doubtful; see the notes after them.", "values": {"filled_shells": {"Cr 3d": {"electrons_per_atom": 5.2, "centre_eV": -1.94, "lower_mark_eV": -2.9, "upper_mark_eV": -1.0}, "Zn 3d": {"electrons_per_atom": 10.0, "centre_eV": -7.36, "lower_mark_eV": -7.4, "upper_mark_eV": -7.3}}, "states_at_the_fermi_level_per_eV_per_atom": 0.32, "mean_states_per_eV_per_atom_in_ranges_from_the_fermi_level": {"−1.5 to 0 eV": 0.39, "−0.3 to 0 eV": 0.35, "0 to 0.3 eV": 0.34, "0 to 1.5 eV": 0.42}, "shares_at_the_fermi_level_percent": {"Cr 3d": 6, "the rest": 94}, "states_at_the_fermi_level_per_eV_per_atom_of_its_element": {"Cr 3d": 0.33, "Zn 3d": 0.004}}, "structure": {"cell": {"a": 10.092, "b": 6.252, "c": 10.834}, "sites": [["Mg", "2a", 0, 0, 0], ["Mg", "2a", 0, 0, 0.5007], ["Mg", "4c", 0.2513, 0, 0.1662], ["Mg", "4c", 0.2539, 0, 0.6666], ["Mg", "4d", 0, 0.2495, 0.7525], ["Mg", "4e", 0.5, 0.2482, 0.2469], ["Mg", "8f", 0.262, 0.2505, 0.9203], ["Cr", "2b", 0.5, 0, 0.0014], ["Zn", "2b", 0.5, 0, 0.5013]], "relaxed_in": "r²SCAN", "starting_structure": "a calculated one from the Alexandria database"}, "ground_state": {"method": "r²SCAN", "program": "our DFT code", "energy_above_hull_meV_per_atom": 51, "magnetic_order": "antiferromagnetic"}, "notes_on_the_results": {"notes": ["Within 1.5 eV of the Fermi level the density of states, per eV and atom and averaged over about 0.1 eV, is highest (0.48) at +1.20 eV. Within 1.5 eV of the Fermi level it is lowest (0.32) at the Fermi level.", "The rest of the states lies in shells that aren't named, such as most elements' outer s, or in no orbital, as between the atoms. At the Fermi level it is so large that the named shells are a poor description. Most metals' empty p shells aren't projected on, so their neighbours' counts and shares take in part of that weight.", "The remaining notes are on the crystal's structure and ground state.", "In its magnetic order, a distortion strains the crystal by up to 0.2%, which is averaged out in the structure that is given."]}, "run_times": {"this_property": ["Our DFT code, r²SCAN single point with density of states (32 atoms, 96 k-points, 462-point k-mesh for the density of states, spin-polarised): 13 min on 16 vCPUs (Intel Xeon)."]}}